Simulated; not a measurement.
{"formula": "CdSnAs2", "space_group": "I-42d", "property": "relaxed structure and ground state", "method": {"name": "r²SCAN+D4", "program": "dft", "in_general": "The crystal is relaxed with density functional theory in a plane-wave PAW code, using r²SCAN+D4, with spin. That is r²SCAN, a meta-GGA functional, with the D4 correction for dispersion forces. DFT starts from a learned potential's guess (PET-MAD or PET-OMat) where that lies near the starting structure, and from the starting structure too where the guess goes far. A few collinear magnetic orders are tried wherever a moment survives, and the relaxation keeps the starting symmetry unless such an order lowers it. All this is at 0 K, for perfectly ordered crystals, without zero-point energy, spin–orbit coupling or a Hubbard U. D4 adds an attraction between pairs of atoms, whose strength goes by their elements, their numbers of neighbours and their estimated charges, and a term for triples. For many elements the pairs' strength can change abruptly with the number of neighbours, which put steps of up to 40 meV per atom in the energies of their measured crystals as we scaled the cells. Such steps turned up with Be, Na, Mg, K, Ca, Cr, Mn, Fe, Co, Ni, Rb, Sr, Tc, Ru, Pd, In, Sn, Cs, Ba, Eu, Re, Os, Tl and Pb, though seldom with some of them. Smaller ones, of up to about 7 meV per atom, also turned up with some of the other elements, most often Mo and W.", "caveats": ["Grey tin, the reference for Sn, really lies about 0.02 eV per atom below white tin, the metal (Mehl et al., arXiv:2010.07168), and r²SCAN makes that 0.13. So a metal's formation energy can be about 0.1 eV too high for each Sn atom, as our fit to measured intermetallics also finds, with a wide scatter. That changes its energy above competing phases only as far as elemental Sn is one of those competing phases."]}, "notes": ["Grey tin, the reference for Sn, really lies about 0.02 eV per atom below white tin, the metal (Mehl et al., arXiv:2010.07168), and r²SCAN makes that 0.13. So a metal's formation energy can be about 0.1 eV too high for each Sn atom, as our fit to measured intermetallics also finds, with a wide scatter. That changes its energy above competing phases only as far as elemental Sn is one of those competing phases.", "The dispersion term of r²SCAN+D4 can change abruptly with an atom's number of neighbours. As we scaled measured crystals' cells, this put steps of up to 7 meV per atom in the energies of some with Sn. We didn't check this crystal or its elements' references for such a step. One could make its cell and energy wrong."], "values": {"volume_Å3_per_atom": 28.04, "density_g_per_cm3": 5.64, "formation_energy_eV_per_atom": -0.193, "band_gap_eV": 0.0, "magnetic_order": "none"}, "structure": {"cell": {"a": 6.12, "c": 11.978}, "sites": [["Cd", "4a", 0, 0, 0], ["Sn", "4b", 0, 0, 0.5], ["As", "8d", 0.2541, 0.25, 0.125]], "relaxed_in": "r²SCAN+D4", "starting_structure": "a calculated one from the Materials Project", "before_relaxation": {"space_group": "I-42d", "cell": {"a": 6.146, "c": 12.042}, "sites": [["Cd", "4a", 0, 0, 0], ["Sn", "4b", 0, 0, 0.5], ["As", "8d", 0.2546, 0.25, 0.125]]}}, "notes_on_the_results": {"notes": ["Relaxed CdSnAs₂: space group I-42d, 8 atoms in the primitive cell, 28.04 Å³ per atom, 5.64 g/cm³", "Neighbours: Cd has 4 As at 2.65 Å [CdAs₄ tetrahedron]. Sn has 4 As at 2.62 Å [SnAs₄ tetrahedron]. As has 2 Sn at 2.62 Å and 2 Cd at 2.65 Å.", "Formation energy: −0.193 eV per atom, from hcp Cd (space group P6_3/mmc), grey Sn (space group Fd-3m) and grey As (space group R-3m).", "Magnetism: no moments survive from a start with parallel spins.", "Band gap (r²SCAN+D4): none, or under 0.05 eV, as the valence and conduction bands touch or nearly do. They are at most 0.01 eV apart, and the search goes no further. The density of states at the Fermi level, averaged over about 0.1 eV, is under 0.02 per eV per atom."]}, "run_times": {"this_calculation": ["r²SCAN+D4 single point, 4 runs (8 atoms): from 9 s (147 k-points, light settings) to 34 s (36 k-points, spin-polarised) on 4 vCPUs, summing to 83 s.", "r²SCAN+D4 relaxation (8 atoms, 200 k-points, 4 steps): 45 s on 4 vCPUs (AMD EPYC).", "r²SCAN+D4 single point with band energies, 2 runs (8 atoms, 200 k-points): 14 s (bands at 112 k-points) and 19 s (bands at 301 k-points) on 16 vCPUs (AMD EPYC).", "r²SCAN+D4 single point with band energies, 2 runs (8 atoms, 200 k-points): 15 s (bands at 15 k-points) and 16 s (bands at 3 k-points) on 4 vCPUs.", "Together these used 19 vCPU-minutes."]}}